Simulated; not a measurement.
{"formula": "Sr3MgSb2O9", "space_group": "P-3m1", "property": "Bader charges", "method": {"name": "r²SCAN, with Bader's analysis of the density", "program": "our DFT code", "known_error": "In our tests on over 100 crystals, our DFT code's and VASP's mean charges of an element differed by 0.01 e in the median, and by about 0.3 e at most, in perchlorates, where our DFT code's match a calculation with all the electrons."}, "notes": ["A Bader charge is not an oxidation state: in a salt it's usually smaller, and in an alloy it also counts how the atoms share the space.", "Our own script averages the atoms' charges, and gives any maximum of the density on a bond between two like atoms of a non-metal or metalloid to those atoms.", "The values leave out spin–orbit coupling.", "The remaining notes are on the crystal's structure and ground state.", "The gap in r²SCAN is typically 20 to 30% too narrow, by our tests."], "values": {"mean_charges_e": {"Sr": 1.64, "Mg": 1.77, "Sb": 3.09, "O": -1.43}, "mean_basin_volumes_Å3": {"Sr": 16.2, "Mg": 4.4, "Sb": 8.5, "O": 13.4}}, "structure": {"cell": {"a": 5.638, "c": 6.935}, "sites": [["Sr", "1a", 0, 0, 0], ["Sr", "2d", "1/3", "2/3", 0.3481], ["Mg", "1b", 0, 0, 0.5], ["Sb", "2d", "1/3", "2/3", 0.8264], ["O", "3e", 0.5, 0, 0], ["O", "6i", 0.1687, 0.8313, 0.674]], "relaxed_in": "r²SCAN", "starting_structure": "a calculated one from the Alexandria database"}, "ground_state": {"method": "r²SCAN", "program": "our DFT code", "energy_above_hull_meV_per_atom": 0, "magnetic_order": "none"}, "run_times": {"this_property": ["Our DFT code, r²SCAN single point with Bader charges (15 atoms, 288 k-points): 17 s on 4 vCPUs (AMD EPYC)."]}}